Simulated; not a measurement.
{"formula": "ZrGeO4", "space_group": "I4_1/amd", "property": "Seebeck coefficient against doping and temperature", "of": {"carriers": "electrons"}, "method": {"name": "Boltzmann equation at a constant relaxation time, on r²SCAN's bands with spin–orbit coupling", "program": "The DFT code and BoltzTraP2 26.3.1", "known_error": "In our only tests with gaps over 1 eV in r²SCAN, on three oxides and TiCoSb, whose gaps reach 2.2 eV, it fell short of all 14 measured coefficients, typically by a third."}, "notes": ["BoltzTraP2 interpolated the bands from 115 k-points that symmetry leaves distinct, and misses further points near the edges by about 2 meV.", "Each mass is that of one parabolic band with as many electrons and the same conductivity or Seebeck coefficient.", "The values without an axis are for grains of all orientations side by side.", "While one sign of carrier conducts, the coefficient depends on how the relaxation time changes with energy, and not on its length. The second set of values has scattering in proportion to the density of states, which in doped crystals missed measurements by more, nearly always falling short, and sometimes had the wrong sign.", "Doping only moves the Fermi level in the static crystal's bands, which is crude at 10²¹ per cm³. Phonon drag and polarons are left out, and whether the crystal can be so doped or so heated isn't calculated.", "The remaining notes are on the crystal's structure and ground state.", "The gap in r²SCAN is typically 20 to 30% too narrow, by our tests."], "caution": "The crystal's structure or ground state is in some doubt; see the notes after the results.", "values": {"net_doping_per_cm3": [1e+18, 1e+19, 1e+20, 1e+21], "seebeck_coefficient_microvolt_per_K": {"300 K": [-452, -259, -102, -70], "600 K": [-574, -379, -206, -129], "900 K": [-693, -496, -311, -180]}, "seebeck_coefficient_with_scattering_by_density_of_states_microvolt_per_K": {"300 K": [-392, -202, -55, 50], "600 K": [-492, -296, -119, 8], "900 K": [-576, -379, -189, -34]}, "seebeck_coefficient_by_axis_microvolt_per_K": {"a": {"300 K": [-448, -255, -98, -100], "600 K": [-579, -384, -216, -163], "900 K": [-718, -522, -338, -210]}, "c": {"300 K": [-457, -264, -106, -38], "600 K": [-569, -373, -194, -84], "900 K": [-663, -466, -277, -132]}}, "conductivity_over_relaxation_time_1e18_per_ohm_m_s": {"300 K": [0.038, 0.37, 3.3, 19], "600 K": [0.03, 0.3, 2.7, 16], "900 K": [0.02, 0.2, 1.8, 13]}, "conductivity_over_relaxation_time_by_axis_1e18_per_ohm_m_s": {"a": {"300 K": [0.029, 0.29, 2.5, 15], "600 K": [0.023, 0.23, 2.0, 14], "900 K": [0.016, 0.16, 1.5, 12]}, "c": {"300 K": [0.055, 0.54, 5.1, 28], "600 K": [0.045, 0.44, 4.0, 21], "900 K": [0.027, 0.27, 2.5, 15]}}, "fermi_level_above_the_conduction_band_bottom_eV": {"300 K": [-0.07, -0.01, 0.09, 0.28], "600 K": [-0.21, -0.09, 0.05, 0.23], "900 K": [-0.4, -0.22, -0.04, 0.17]}, "conductivity_mass_in_electron_masses": {"300 K": [0.75, 0.76, 0.85, 1.5], "600 K": [0.93, 0.94, 1.0, 1.7], "900 K": [1.4, 1.4, 1.5, 2.1]}, "seebeck_mass_in_electron_masses": {"300 K": [0.72, 0.73, 0.79, 2.4], "600 K": [0.94, 0.95, 1.1, 2.5], "900 K": [1.6, 1.6, 1.7, 2.7]}, "highest_power_factor_over_relaxation_time_1e10_W_per_m_K2_s": {"300 K": 9.3, "600 K": 27, "900 K": 43}, "doping_at_that_power_factor_per_cm3": {"300 K": 1e+21, "600 K": 1e+21, "900 K": 1e+21}, "seebeck_coefficient_at_that_power_factor_microvolt_per_K": {"300 K": -70, "600 K": -129, "900 K": -180}, "with_a_coefficient_of_at_least_100_microvolt_per_K": {"highest_power_factor_over_relaxation_time_1e10_W_per_m_K2_s": {"300 K": 3.5}, "doping_at_that_power_factor_per_cm3": {"300 K": 6e+19}, "seebeck_coefficient_at_that_power_factor_microvolt_per_K": {"300 K": -129}}, "gap_of_these_bands_eV": 5.12}, "structure": {"origin_choice": 2, "cell": {"a": 6.712, "c": 6.276}, "sites": [["Zr", "4a", 0, 0.75, 0.125], ["Ge", "4b", 0, 0.25, 0.375], ["O", "16h", 0, 0.0626, 0.1828]], "relaxed_in": "r²SCAN", "starting_structure": "a calculated one from the Open Quantum Materials Database"}, "ground_state": {"method": "r²SCAN", "program": "dft", "energy_above_hull_meV_per_atom": 20, "magnetic_order": "none"}, "notes_on_the_results": {"notes": ["The bands have a gap of 5.12 eV, against a gap of 5.12 eV without spin–orbit coupling.", "Within 0.3 eV of their bottom, the conduction bands have minima at Γ (one valley).", "The highest power factor is sought among the dopings of 10¹⁷ to 10²¹ per cm³ that give the coefficient the carriers' own sign, and leave the Fermi level within 0.5 eV of the gap. At 300, 600 and 900 K it is still rising at one of those limits. At 300 K its coefficient is under 100 μV/K in size, so the carriers' own conduction of heat would leave a poor thermoelectric.", "The remaining notes are on the crystal's structure and ground state.", "The crystal lies 20 meV per atom above another structure of this formula, a measured one (COD 1542115) in space group I4_1/a."]}, "run_times": {"this_property": ["r²SCAN+SOC single point with band energies, 3 runs (12 atoms, 4×4×4 k-mesh): from 9 s (bands at 36 k-points) to 15 s (bands at 95 k-points) on 16 vCPUs (AMD EPYC), summing to 33 s.", "BoltzTraP2, band interpolation and Boltzmann transport (12 atoms, 14 bands, 115 irreducible k-points): 10 s on 4 vCPUs (AMD EPYC).", "BoltzTraP2, band interpolation and search for valleys (12 atoms, 14 bands, 115 irreducible k-points): 4 s on 4 vCPUs (AMD EPYC).", "Together these used 9.7 vCPU-minutes."]}}